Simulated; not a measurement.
{"formula": "MnIr3", "space_group": "Pm-3m", "property": "optical response and colour of a metal", "method": {"name": "r²SCAN", "program": "dft", "known_error": "In our tests on 21 metals, its reflectance near 633 nm missed the measured one by 4 percentage points in the median, but by 19 to 28 in copper, TiN and AuAl₂, and in an earlier test by 38 in VN."}, "notes": ["The spectrum is that of independent particles, without local fields or spin–orbit coupling. The free electrons' damping isn't calculated, but taken as 0.1 eV. The transitions between bands are smeared by 0.1 eV, and their lifetimes, which would smooth peaks and dips, are left out.", "A reflectance is a flat surface's at normal incidence, and the colour is that of its mirror reflection in daylight. They and ε are means over polarisations. The film is free-standing and has that mean ε, and the sunlight is AM1.5G. The sphere is far smaller than the wavelength, and a value for a range is a mean over photon energy. The dip is the lowest clear local minimum from 390 to 750 nm, and its place is only rough.", "These are the figures of the magnetic order that is given, and can change much with that order. The plasma energy and colour can be far off if the moments are false. Its magnetic order, with its orbitals, has less symmetry than the structure, and so adds to any difference between polarisations. Domains, or warmth, would average that part out.", "The lowest plasmon is taken as the first energy at which ε₁ rises through zero with an ε₂ under 2, or under 5 if that zero is sharp.", "The remaining notes are on the crystal's structure and ground state.", "r²SCAN can give a metal moments that are too large, or that the real one lacks, and can choose the wrong order."], "caution": "The crystal's structure or ground state is in some doubt; see the notes after the results.", "structure": {"cell": {"a": 3.819}, "sites": [["Mn", "1a", 0, 0, 0], ["Ir", "3c", 0, 0.5, 0.5]], "relaxed_in": "r²SCAN", "starting_structure": "a calculated one from the Open Quantum Materials Database"}, "values": {"unscreened_plasma_energy_of_free_electrons_eV": 5.59, "polarisation_of_plasmon_and_onset": "in the direction in which the crystal conducts best", "lowest_plasmon_eV": null, "interband_onset_eV": null, "reflectance_percent": {"450 nm": 70, "550 nm": 66, "633 nm": 68, "650 nm": 70}, "permittivity_at_633_nm": {"ε1": -12, "ε2": 32}, "dip_in_reflectance": {"wavelength_nm": 560, "reflectance_percent": 66}, "interband_ε2": {"0.5 eV": 162, "0.75 eV": 105, "1 eV": 66, "1.25 eV": 51, "1.5 eV": 46, "2 eV": 31, "3 eV": 22, "5 eV": 7.4}, "plasmonic_quality_−ε1/ε2_at_633_nm": 0.39, "colour_CIELAB": {"L*": 85, "a*": 2, "b*": -2, "C*": 3}, "sunlight_absorbed_by_an_opaque_piece_percent": 26, "daylight_through_a_10_nm_film_percent": 12, "width_of_hyperbolic_range_eV": null, "absorption_of_a_small_sphere_in_water_um2_per_um3": {"400 to 700 nm": 8.1, "700 to 1350 nm": 2.5}, "mean_interband_ε2_from_800_to_2500_nm": 78}, "ground_state": {"method": "r²SCAN", "program": "dft", "energy_above_hull_meV_per_atom": 29, "magnetic_order": "antiferromagnetic"}, "notes_on_the_results": {"notes": ["The free electrons' plasma energy is 5.59 eV (5.9 along a, 5.9 along b and 4.9 along c). The plasmon is given for light polarised in the direction in which the crystal conducts best. That polarisation's ε₁ first rises through zero at 8.61 eV, but with an ε₂ of 3.2 that is too damped to count as a plasmon. With such a loss a zero counts only if its width is under a fifth of its energy, and this one's width is 5.11 eV. That polarisation has no plasmon up to 24 eV.", "For light polarised in the direction in which the crystal conducts best, the ε₂ of the transitions between bands is already over 1 at 0.3 eV, the lowest energy that is looked at, so no onset is given.", "The absorption of a small sphere of it in water has no strong, clear peak between 0.5 and 5 eV, but rises to 56 μm² per μm³ by 5 eV. The sphere's plasmon needs ε₁ near −3.5 and a small ε₂.", "The order of its spins splits polarisations that the structure makes alike, so its contrast between polarisations and any hyperbolic range may owe something to that order, and aren't given as values.", "The remaining notes are on the crystal's structure and ground state.", "Another structure of this formula, one built by analogy with a form of FeIr₃, in space group I4/mmm, lies 13 meV per atom below the crystal.", "In its magnetic order, a distortion strains the crystal by up to 0.6%, which is averaged out in the structure that is given."]}, "run_times": {"this_property": ["r²SCAN single point with independent-particle optics (8 atoms, 810 k-points, 75 empty bands, spin-polarised): 31 min on 4 vCPUs (AMD EPYC)."]}}